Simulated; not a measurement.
{"formula": "V2Mo2O11", "space_group": "R-3m", "property": "spin–orbit splittings at the band edges", "method": {"name": "r²SCAN with spin–orbit coupling", "program": "dft", "known_error": "In our tests on 11 semiconductors with no atom heavier than tellurium, r²SCAN's split-off energies were typically 5% under the measured ones (in Carrier and Wei, arXiv:cond-mat/0403409), while its gaps are usually too narrow, and its spin splittings have had only one test against measurement (Sakano et al., arXiv:1205.3005)."}, "notes": ["The bands, and so the gap, were made self-consistent with spin–orbit coupling, with no atom moved.", "The crystal has an inversion, which with time reversal keeps every level twofold, so no band's spins are split.", "Coordinates of k are in the reciprocal axes of the conventional cell."], "caution": "The crystal's structure or ground state is in some doubt; see the notes after the results.", "values": {"r²SCAN_gap_without_the_coupling_eV": 0.96, "r²SCAN_gap_with_the_coupling_eV": 0.94, "valence_top_at": "zone-boundary point k = (0, 0, 1.5)", "conduction_bottom_at": "Γ", "valence_spin_splitting_meV": 0, "valence_spin_splitting_coefficient_α_eV_Å": 0, "conduction_spin_splitting_meV": 0, "conduction_spin_splitting_coefficient_α_eV_Å": 0}, "structure": {"cell": {"a": 5.393, "c": 24.456}, "sites": [["V", "6c", 0, 0, 0.1304], ["Mo", "6c", 0, 0, 0.387], ["O", "6c", 0, 0, 0.317], ["O", "9d", 0.5, 0, 0.5], ["O", "18h", 0.1559, 0.8441, 0.0795]], "relaxed_in": "r²SCAN+rVV10", "starting_structure": "a calculated one from the Open Quantum Materials Database"}, "ground_state": {"method": "r²SCAN+rVV10", "program": "dft", "energy_above_hull_meV_per_atom": 114, "magnetic_order": "none"}, "notes_on_the_results": {"notes": ["Without the coupling, neither edge is a threefold level that lies clear of the other bands, so no split-off energy is given.", "The remaining notes are on the crystal's structure and ground state.", "At its size, the gap in r²SCAN+rVV10 is typically 20 to 40% too narrow, by our tests, and can be under half the real one."]}, "run_times": {"this_property": ["r²SCAN single point, 2 runs (15 atoms): 6 s (49 k-points) and 24 s (196 k-points) on 4 vCPUs.", "r²SCAN single point with band energies (15 atoms, 108 k-points, bands at 90 k-points): 7 s on 16 vCPUs (AMD EPYC).", "r²SCAN single point with band energies (15 atoms, 108 k-points, bands at 26 k-points): 6 s on 4 vCPUs (AMD EPYC 9R45).", "r²SCAN+SOC single point with band energies (15 atoms, 108 k-points, with a search for the band edges over many further k-points): 25 s on 16 vCPUs (Intel Xeon).", "Together these used 11 vCPU-minutes."]}}